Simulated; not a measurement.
{"formula": "MgCo4Ga3", "space_group": "R-3m", "property": "relaxed structure and formation energy", "method": {"name": "r²SCAN", "program": "dft", "known_error": "On magnetic metals in our tests, it missed measured formation enthalpies by 0.08 eV per atom and volumes by 2% on average. Its competing phases and elements may have used any of our builds. Put on one zero, their energies agreed within 0.13 meV per atom in nine of ten, but about one magnetic run in fifty ended in another state."}, "notes": ["A learned potential took the relaxation's first steps, and DFT finished it. No distortion of lower symmetry was looked for, except any that an order of spins or orbitals brings, so the crystal may be unstable against one.", "The hull is built from a list of measured and predicted phases of these elements, in the same method. Most of those were relaxed by a learned potential and then loosely by DFT, which in a few left the potential's cell as it was.", "In our tests the cohesive energies of 22 transition metals missed by 0.4 eV per atom on average, and a compound carries its elements' errors in proportion.", "The states at the Fermi level are averaged over about 0.1 eV.", "A label such as Co1 counts that element's sites, in the structure's order.", "The formation energy is relative to hcp Mg, ferromagnetic fcc Co (lower in r²SCAN than its usual form) and α-Ga.", "Our list of phases has no other structure of this formula, so none was compared.", "r²SCAN puts the magnetic metals Cr, Fe and Co too low in energy beside many of their compounds, so one that has been made can seem unstable, most of all where that element is among its competing phases. In our tests, the formation energies of CoSb, Co₂P, Zr₂Co, HfCo₂, FeGe, FeSi and Cr₃Si lay about 0.1 to 0.2 eV per atom above measured ones, but those of Pt's alloys with Cr or Fe (CrPt₃, FePt, FePt₃ and Fe₃Pt) lay about as far below.", "r²SCAN can give a metal moments that are too large, or that the real one lacks, and can choose the wrong order."], "caution": "Some of these results are doubtful; see the notes after them.", "structure": {"cell": {"a": 4.09, "c": 20.033}, "sites": [["Mg", "3a", 0, 0, 0], ["Co", "6c", 0, 0, 0.1285], ["Co", "6c", 0, 0, 0.3789], ["Ga", "3b", 0, 0, 0.5], ["Ga", "6c", 0, 0, 0.2531]], "relaxed_in": "r²SCAN", "before_relaxation": {"source": "a calculated one from the Alexandria database", "space_group": "R-3m", "cell": {"a": 4.107, "c": 20.103}, "sites": [["Mg", "3a", 0, 0, 0], ["Co", "6c", 0, 0, 0.1285], ["Co", "6c", 0, 0, 0.3789], ["Ga", "3b", 0, 0, 0.5], ["Ga", "6c", 0, 0, 0.2532]]}}, "values": {"formation_energy_eV_per_atom": -0.125, "energy_above_hull_meV_per_atom": 46, "cohesive_energy_eV_per_atom": 3.77, "band_gap_eV": 0.0, "states_at_fermi_level_per_eV_per_atom": 0.3, "unenhanced_sommerfeld_coefficient_mJ_per_K2_per_mol_of_atoms": 0.7, "density_g_per_cm3": 8.05, "volume_Å3_per_atom": 12.09, "magnetic_order": "antiferromagnetic", "kind_of_order_is_decided_in_this_method": true, "net_moment_μB_per_formula_unit": 0.0, "dimensions_of_bonding": 3, "is_polar": false, "nearest_neighbours_Å": {"Co–Ga": 2.43, "Mg–Co": 2.53}, "neighbours": {"Mg": "8 Co (6 at 2.53 and 2 at 2.57 Å) and 6 Ga at 2.86 Å", "Co1": "7 Ga (3 at 2.48, 1 at 2.50 and 3 at 2.55 Å), 1 Mg at 2.57 Å and 6 Co (3 at 2.81 and 3 at 2.89 Å)", "Co2": "5 Ga (1 at 2.43, 3 at 2.46 and 1 at 2.52 Å), 3 Mg at 2.53 Å and 3 Co at 2.89 Å", "Ga1": "8 Co (2 at 2.43 and 6 at 2.48 Å) [cube]", "Ga2": "8 Co at 2.46 to 2.55 Å and 3 Mg at 2.86 Å"}, "shortest_distances_of_other_pairs_Å": {"Ga–Ga": 2.93}, "lowest_mixture_of_other_formulas": [{"formula": "CoGa", "space_group": "Pm-3m", "share_of_atoms": 0.625, "formation_energy_eV_per_atom": -0.189, "structure_is_from": "the Materials Project"}, {"formula": "Mg2Co3Ga", "space_group": "R-3m", "share_of_atoms": 0.375, "formation_energy_eV_per_atom": -0.141, "structure_is_from": "our own calculations"}], "energy_above_that_mixture_meV_per_atom": 46}, "notes_on_the_results": {"notes": ["The relaxed crystal is itself among the listed phases, one from Alexandria.", "In its magnetic order, a distortion strains the crystal by up to 2.7%, which is averaged out in the structure that is given.", "Its electrons could fill whole bands, but these overlap the next by at least 1.00 eV."]}, "run_times": {"relaxation_and_ground_state": ["The learned potential PET-OMat, first guess at the structure, which DFT may not use (8 atoms): 11 s on 4 vCPUs (AMD EPYC).", "r²SCAN single point (8 atoms, 108 k-points, spin-polarised): 78 s on 4 vCPUs (AMD EPYC).", "r²SCAN relaxation, 3 runs (spin-polarised): from 21 s (8 atoms, 500 k-points, 7 steps) to 25 s (16 atoms, 224 k-points, 6 steps) on 16 vCPUs (AMD EPYC), summing to 67 s.", "r²SCAN single point, 12 runs: from 7 s (8 atoms, 392 k-points, light settings) to 34 s (8 atoms, 392 k-points, spin-polarised, light settings) on 4 vCPUs (AMD EPYC), summing to 4.1 min.", "r²SCAN single point, 10 runs (16 atoms, spin-polarised): from 12 s (196 k-points, light settings) to 22 s (432 k-points) on 16 vCPUs (AMD EPYC), summing to 2.8 min.", "r²SCAN single point with band energies (16 atoms, 432 k-points, bands at 324 k-points, spin-polarised): 47 s on 16 vCPUs (AMD EPYC).", "Together these used 97 vCPU-minutes."]}}